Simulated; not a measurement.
{"formula": "BaSrCr2O8", "space_group": "R-3", "property": "dielectric response", "method": {"name": "r²SCAN perturbation theory, at 0 K", "program": "dft", "known_error": "In our tests against measurements, in r²SCAN, electronic permittivities under 5, in transition metals' compounds, were typically 10% off (4 crystals), and static ones under 20 were 4% off (85, mostly measured at room temperature)."}, "notes": ["The indices and the reflectance, at normal incidence, hold well below the gap and above the vibrations, and the polarisability is by Clausius and Mossotti's relation. A single permittivity is a mean over directions, and the single index and the reflectance follow from the mean electronic permittivity. The principal indices are listed lowest first, and the birefringence is their spread.", "Tensors have x along a and y in the plane of a and b, and a Born tensor is that of the atom at its site's listed position, with a row for each direction of the field. An element's sites are numbered in the structure's order.", "The listed frequencies are harmonic, at Γ and transverse, with each degenerate set given once. Stability away from Γ wasn't calculated.", "The remaining notes are on the crystal's structure and ground state.", "In a chromate or an alkali metal's vanadate, the gap in r²SCAN can be too wide, as four were by 15 to 23% in our tests."], "values": {"static_permittivity": 9.9, "electronic_permittivity": 3.29, "ionic_permittivity": 6.61, "refractive_index": 1.81, "principal_refractive_indices": [1.767, 1.836, 1.836], "birefringence": 0.069, "reflectance_below_the_gap": 0.084, "electronic_polarisability_Å3_per_formula_unit": 19.0, "static_permittivity_tensor": [[10.7, 0, 0], [0, 10.7, 0], [0, 0, 8.3]], "electronic_permittivity_tensor": [[3.37, 0, 0], [0, 3.37, 0], [0, 0, 3.12]], "born_charges_e": [{"site": "Ba", "mean": 2.64, "tensor": [[2.89, -0.23, 0], [0.23, 2.89, 0], [0, 0, 2.14]]}, {"site": "Sr", "mean": 2.91, "tensor": [[2.73, 0.5, 0], [-0.5, 2.73, 0], [0, 0, 3.26]]}, {"site": "Cr", "mean": 2.97, "tensor": [[3.14, -0.05, 0], [0.05, 3.14, 0], [0, 0, 2.64]]}, {"site": "O1", "mean": -1.23, "tensor": [[-0.79, -0.02, 0], [0.02, -0.79, 0], [0, 0, -2.12]]}, {"site": "O2", "mean": -1.5, "tensor": [[-1.38, -0.9, 0.2], [-0.85, -2.06, 0.64], [0.12, 0.58, -1.07]]}], "infrared_active_frequencies_cm-1": [64, 89, 97, 126, 159, 216, 363, 410, 417, 906, 910, 935], "permittivity_that_each_adds": [1.08, 0.98, 2.15, 0.28, 1.23, 0.28, 0.0, 0.07, 0.04, 0.39, 0.03, 0.09], "other_optical_frequencies_cm-1": [113, 142, 164, 215, 380, 415, 425, 915, 920, 959], "highest_polar_longitudinal_frequency_cm-1": 984}, "structure": {"cell": {"a": 5.318, "c": 22.486}, "sites": [["Ba", "3a", 0, 0, 0], ["Sr", "3b", 0, 0, 0.5], ["Cr", "6c", 0, 0, 0.2553], ["O", "6c", 0, 0, 0.3279], ["O", "18f", 0.021, 0.3977, 0.4342]], "relaxed_in": "r²SCAN", "starting_structure": "a calculated one from the Alexandria database"}, "ground_state": {"method": "r²SCAN", "program": "dft", "energy_above_hull_meV_per_atom": 47, "magnetic_order": "none"}, "notes_on_the_results": {"notes": ["Of the 6.61 that the ions add to the mean permittivity, 2.15 comes from the vibration at 97 cm⁻¹ (kinetic energy 43% Ba, 30% O and 19% Sr), 1.23 from that at 159 cm⁻¹ (49% O, 38% Sr and 10% Cr) and 1.08 from that at 64 cm⁻¹ (50% O, 24% Ba and 22% Sr). The polar vibrations' mean frequency, weighted by what each adds and taken over inverse squares, is 98 cm⁻¹.", "The lowest optical vibration's kinetic energy is 50% O, 24% Ba and 22% Sr, and the highest one's 67% O and 33% Cr.", "The structure's symmetry forbids piezoelectricity."]}, "run_times": {"this_property": ["r²SCAN DFPT Γ-point phonons, permittivity and Born charges with their ground state (12 atoms, 49 k-points, further k-points of its own for the field's response): 13 s on 16 vCPUs (AMD EPYC)."]}}